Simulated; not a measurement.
{"formula": "YGaSi", "space_group": "P6_3/mmc", "property": "electric field gradients and quadrupole couplings", "method": {"name": "r²SCAN", "program": "dft", "known_error": "In our tests on 74 crystals, 83 quadrupole couplings of various elements lay typically 10% from the measured ones, and within 25% four times in five, though small ones can be far off."}, "notes": ["The gradients are for atoms at rest. Vzz is the tensor's principal value of largest size. A coupling is the size of eQVzz/h, for the isotope's tabulated quadrupole moment Q (Stone, IAEA, INDC(NDS)-0833, 2021). A site's number counts its element's sites in the structure's order."], "caution": "Some of these results are doubtful; see the notes after them.", "values": {"sites": {"Y1": {"Vzz_1e21_V_per_m2": 1.33, "asymmetry": 0.0}, "Y2": {"Vzz_1e21_V_per_m2": 1.51, "asymmetry": 0.0}, "Ga": {"Vzz_1e21_V_per_m2": -0.79, "asymmetry": 0.0, "Vzz_axis": "along c", "isotope": "69Ga", "quadrupole_coupling_size_MHz": 3.28, "highest_NQR_line_MHz": 1.64}, "Si": {"Vzz_1e21_V_per_m2": -1.63, "asymmetry": 0.0}}}, "structure": {"cell": {"a": 4.094, "c": 16.197}, "sites": [["Y", "2a", 0, 0, 0], ["Y", "2b", 0, 0, 0.25], ["Ga", "4f", "1/3", "2/3", 0.1275], ["Si", "4f", "1/3", "2/3", 0.6228]], "relaxed_in": "r²SCAN", "starting_structure": "a calculated one from the Alexandria database"}, "ground_state": {"method": "r²SCAN", "program": "dft", "energy_above_hull_meV_per_atom": 29, "magnetic_order": "none"}, "notes_on_the_results": {"notes": ["By Löwdin's projections, Ga's p orbital along the axis of Vzz holds 0.93 electrons, and the two across it 0.77 each on average. These counts move charge from anions to cations, so they compare only between sites with like neighbours, and to about 0.03 electron. In our tests an imbalance of under 0.2 electron followed the gradient poorly.", "At Y1, Y2 and Si, a coarser mesh of k-points may change the gradient by up to a quarter, or by 0.04 × 10²¹ V/m² where it is small.", "The remaining notes are on the crystal's structure and ground state.", "The crystal lies 29 meV per atom above another structure of this formula, one from Alexandria in space group Imma."]}, "run_times": {"this_property": ["r²SCAN single point with electric field gradients (12 atoms, 1,024 k-points): 9 s on 16 vCPUs (Intel Xeon).", "r²SCAN single point with electric field gradients (12 atoms, 432 k-points): 16 s on 4 vCPUs (Intel Xeon).", "r²SCAN single point (12 atoms, 432 k-points): 16 s on 4 vCPUs (Intel Xeon).", "Together these used 4.5 vCPU-minutes."]}}